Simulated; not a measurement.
{"formula": "Ca3Au2Zn4", "space_group": "C2/m", "property": "plasma frequency and Fermi velocity", "method": {"name": "r²SCAN", "program": "The DFT code and BoltzTraP2 26.3.1", "known_error": "In our tests on 28 metals, its plasma frequencies missed the measured ones by 13% in the median and were mostly too high, most of all in the magnets Fe and FeSn, at 1.7 and 2.6 times the measured."}, "notes": ["BoltzTraP2 interpolated the bands from 6620 irreducible k-points. The sums over the Fermi surface are at 300 K, without spin–orbit coupling. The plasma frequency is Drude's, unscreened. All electrons are taken to have one mean free path λ, which isn't calculated. Correlations that make electrons heavier are left out."], "structure": {"cell": {"a": 10.831, "b": 4.472, "c": 8.575, "beta": 109.53}, "sites": [["Ca", "2a", 0, 0, 0], ["Ca", "4i", 0.327, 0, 0.339], ["Au", "4i", 0.3949, 0, 0.7288], ["Zn", "4i", 0.0447, 0, 0.3824], ["Zn", "4i", 0.2747, 0, 0.947]], "relaxed_in": "r²SCAN", "starting_structure": "a calculated one from the Alexandria database"}, "values": {"plasma_frequency_eV": 5.57, "rms_fermi_velocity_1e5_m_per_s": 6.84, "resistivity_times_mean_free_path_1e-16_ohm_m2": 11.8, "lowest_plasma_frequency_eV": 4.95, "highest_plasma_frequency_eV": 6.16, "resistivity_times_mean_free_path_along_best_axis_1e-16_ohm_m2": 9.46, "resistivity_times_mean_free_path_along_worst_axis_1e-16_ohm_m2": 15.6}, "ground_state": {"method": "r²SCAN", "program": "dft", "energy_above_hull_meV_per_atom": 30, "magnetic_order": "none"}, "notes_on_the_results": {"notes": ["The plasma frequency is 6.16 eV along b, 5.54 at 17° from c and 4.95 at 17° from the normal to the bc plane, with a root mean square of 5.57. On their own k-mesh, these sums have 0.55 states per eV and atom at the Fermi level.", "The resistivity times λ is 9.46 × 10⁻¹⁶ Ω m² along b, 12.0 at 19° from [10−1] and 15.6 at 5° from [101], with a harmonic mean of 11.8."]}, "run_times": {"this_property": ["r²SCAN single point with band energies, 16 runs (9 atoms, 240 k-points): from 11 s (bands at 128 k-points) to 29 s (bands at 1,104 k-points) on 16 vCPUs (AMD EPYC), summing to 6.3 min.", "BoltzTraP2, band interpolation and Boltzmann transport, 4 runs (9 atoms, 7 bands): from 9 s (128 irreducible k-points) to 41 s (2,341 irreducible k-points) on 4 vCPUs (AMD EPYC), summing to 77 s.", "BoltzTraP2, band interpolation and Boltzmann transport (9 atoms, 7 bands, 6,620 irreducible k-points): 1.9 min on 32 vCPUs (Intel Xeon).", "Together these used 2.8 vCPU-hours."]}}